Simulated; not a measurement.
{"formula": "La4CoRh", "space_group": "C2/m", "property": "magnetic ground state among collinear orders", "method": {"name": "r²SCAN", "program": "dft", "known_error": "On metals of V to Ni other than oxides and halides in our tests, it told rightly whether a magnet has a net moment or is an antiferromagnet in 82 of 96, made strong magnets' net moments 14% too large on average, and gave moments to 13 of 22 that have no magnetic order. Its competing phases and elements may have used any of our builds. Put on one zero, their energies agreed within 0.13 meV per atom in nine of ten, but about one magnetic run in fifty ended in another state."}, "notes": ["The moments are spins alone, and a site's is that within a sphere whose radius is about 0.4 of its atom's shortest bond.", "The polarisation is averaged over about 0.1 eV.", "r²SCAN puts the magnetic metals Cr, Fe and Co too low in energy beside many of their compounds, so one that has been made can seem unstable, most of all where that element is among its competing phases."], "caution": "Some of these results are doubtful; see the notes after them.", "values": {"magnetic_order": "ferromagnetic", "kind_of_order_is_decided_in_this_method": true, "net_moment_μB_per_formula_unit": 0.59, "magnetisation_T": 0.037, "site_moments_μB": {"Co": 0.09}, "spin_polarisation_at_fermi_level_percent": 4, "list_of_orders": [{"order": "parallel spins", "energy_meV_per_magnetic_atom": 0}, {"order": "no moments", "energy_meV_per_magnetic_atom": 13.2}]}, "structure": {"cell": {"a": 12.442, "b": 4.2, "c": 7.253, "beta": 101.31}, "sites": [["La", "4i", 0.1203, 0, 0.3639], ["La", "4i", 0.3816, 0, 0.1177], ["Co", "2a", 0, 0, 0], ["Rh", "2d", 0, 0.5, 0.5]], "relaxed_in": "r²SCAN", "starting_structure": "a calculated one from the Alexandria database"}, "ground_state": {"method": "r²SCAN", "program": "dft", "energy_above_hull_meV_per_atom": 62}, "notes_on_the_results": {"notes": ["By their coarse meshes of k-points, the list's energies can be several meV off.", "DFT often gives a metal weak moments that the real one lacks, so this one's may not be real.", "This is the lowest state found from ten collinear starts. The list's distances and energies, per Co, are from rougher runs with fewer k-points, on the structure relaxed from parallel spins. With the full k-points, and relaxed only where that promised a gain, the best other state lies 14.0 meV per Co higher. Most of the moment lies outside the spheres of the atoms that count as magnetic, so these energies aren't couplings between those atoms' spins."]}}